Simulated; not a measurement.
{"formula": "MnCo3Pt12", "space_group": "P4/mmm", "property": "magnetic ground state among collinear orders", "method": {"name": "r²SCAN", "program": "dft", "known_error": "On metals of V to Ni other than oxides and halides in our tests, it told rightly whether a magnet has a net moment or is an antiferromagnet in 82 of 96, made strong magnets' net moments 14% too large on average, and gave moments to 13 of 22 that have no magnetic order. Its competing phases and elements may have used any of our builds. Put on one zero, their energies agreed within 0.13 meV per atom in nine of ten, but about one magnetic run in fifty ended in another state."}, "notes": ["The moments are spins alone, and a site's is that within a sphere whose radius is about 0.4 of its atom's shortest bond.", "A label such as Co1 counts that element's sites, in the structure's order.", "The values with spin–orbit coupling rest on a further run, with no atom moved and the spins started along c. All the others leave it out.", "The polarisation is averaged over about 0.1 eV.", "Moments that are too large can reverse the polarisation's sign, as they do in iron.", "r²SCAN puts the magnetic metals Cr, Fe and Co too low in energy beside many of their compounds, so one that has been made can seem unstable, most of all where that element is among its competing phases.", "In our tests r²SCAN made most magnetic metals' net moments too large, a few by over half. A weak moment can be several times too large, and even a large one may not be real."], "caution": "Some of these results are doubtful; see the notes after them.", "structure": {"cell": {"a": 3.879, "c": 15.542}, "sites": [["Mn", "1a", 0, 0, 0], ["Co", "1b", 0, 0, 0.5], ["Co", "2g", 0, 0, 0.2518], ["Pt", "1c", 0.5, 0.5, 0], ["Pt", "1d", 0.5, 0.5, 0.5], ["Pt", "2h", 0.5, 0.5, 0.2516], ["Pt", "4i", 0, 0.5, 0.1274], ["Pt", "4i", 0, 0.5, 0.3759]], "relaxed_in": "r²SCAN", "starting_structure": "a calculated one from the Alexandria database"}, "values": {"magnetic_order": "ferromagnetic", "kind_of_order_is_decided_in_this_method": true, "net_moment_μB_per_formula_unit": 13.99, "magnetisation_T": 0.7, "site_moments_μB": {"Mn": 4.07, "Co1": 2.3, "Co2": 2.31, "Pt1": 0.27, "Pt2": 0.3, "Pt3": 0.29, "Pt4": 0.27, "Pt5": 0.3}, "spin_polarisation_at_fermi_level_percent": 1, "with_spin_orbit": {"sizes_of_spin_moments_μB": {"Mn": 4.07, "Co": 2.3, "Pt": 0.25}, "net_spin_moment_μB_per_formula_unit": 13.53}, "without_it_on_the_same_k_points": {"sizes_of_spin_moments_μB": {"Mn": 4.08, "Co": 2.31, "Pt": 0.25}, "net_spin_moment_μB_per_formula_unit": 13.57}, "list_of_orders": [{"order": "parallel spins", "energy_meV_per_magnetic_atom": 0}, {"order": "Co opposed to Mn (spins opposed in none of the Co1–Co2 pairs at 3.86 Å, none of the Mn–Mn pairs at 3.88 Å and all of the Co2–Mn pairs at 3.92 Å)", "energy_meV_per_magnetic_atom": 21}, {"order": "spins opposed in none of the Co1–Co2 pairs at 3.86 Å, half of the Mn–Mn pairs at 3.88 Å and none of the Co2–Mn pairs at 3.92 Å", "energy_meV_per_magnetic_atom": 25}, {"order": "spins opposed in all of the Co1–Co2 pairs at 3.86 Å, none of the Mn–Mn pairs at 3.88 Å and none of the Co2–Mn pairs at 3.92 Å", "energy_meV_per_magnetic_atom": 31}]}, "ground_state": {"method": "r²SCAN", "program": "dft", "energy_above_hull_meV_per_atom": 3}, "notes_on_the_results": {"notes": ["By their coarse meshes of k-points, the list's energies can be several meV off.", "This is the lowest state found from 14 collinear starts. The list's distances and energies, per Mn or Co atom, are from rougher runs with fewer k-points, on the structure relaxed from parallel spins. With the two compared states relaxed and with the full k-points, the best other state lies 11.6 meV per Mn or Co atom higher. The list leaves out further states, from +28 up."]}}